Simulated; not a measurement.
{"formula": "YPtP", "space_group": "P-6m2", "property": "orbital make-up of the electronic states", "method": {"name": "r²SCAN, with Löwdin's projections of the states", "program": "our DFT code", "known_error": "In our tests on 61 crystals, our DFT code and VASP agreed within 0.05 eV on a centre and 1 point on a share nine times in ten, but another choice of orbitals often changes a share by 10 to 60% of itself, and typically moves a centre by 0.1 eV, or by 0.3 for an early metal's d and 0.7 for a metal's p."}, "notes": ["Our DFT code projects the states on free atoms' orbitals, made orthogonal by Löwdin's method, and our own script averages over energy, so counts and shares are approximate.", "A shell's centre is the mean energy of the middle 80% of its filled states, over all its element's atoms, and its marks are the means around their 10% and 90% points. Its count includes its share of the bonds, so a formally empty shell has one too.", "Energies are from the Fermi level, and states are counted down to −12 eV, or −17 for Y 4d and P 3p. A shell may have gaps between its marks, so its centre is a mean and needn't be a level. Weight in a distant band can pull a mark far out, and the centre too.", "Densities of states are of both spins, and are converged to about 5%, except beside narrow peaks and in dips. Those at the Fermi level are averaged over about 0.1 eV, so beside a steep edge they take in its tail.", "The rest of the states lies in shells that aren't named, such as most elements' outer s, or in no orbital, as between the atoms. Most metals' empty p shells aren't projected on, so their neighbours' counts and shares take in part of that weight.", "The d shell of Y is wide enough to take in part of the neighbours' states, so its weight in the filled states and at the Fermi level can be too high.", "These states are calculated without spin–orbit coupling, which would split Pt 5d."], "structure": {"cell": {"a": 4.101, "c": 3.92}, "sites": [["Y", "1a", 0, 0, 0], ["Pt", "1d", "1/3", "2/3", 0.5], ["P", "1f", "2/3", "1/3", 0.5]], "relaxed_in": "r²SCAN", "starting_structure": "a calculated one from the Materials Project"}, "values": {"filled_shells": {"Y 4d": {"electrons_per_atom": 2.0, "centre_eV": -3.13, "lower_mark_eV": null, "upper_mark_eV": -0.4}, "Pt 5d": {"electrons_per_atom": 8.9, "centre_eV": -4.04, "lower_mark_eV": -6.1, "upper_mark_eV": -1.8}, "P 3p": {"electrons_per_atom": 3.8, "centre_eV": -4.16, "lower_mark_eV": -6.7, "upper_mark_eV": -1.0}}, "states_at_the_fermi_level_per_eV_per_atom": 0.36, "mean_states_per_eV_per_atom_in_ranges_from_the_fermi_level": {"−1.5 to 0 eV": 0.51, "−0.3 to 0 eV": 0.4, "0 to 0.3 eV": 0.32, "0 to 1.5 eV": 0.38}, "shares_at_the_fermi_level_percent": {"Y 4d": 50, "P 3p": 17, "Pt 5d": 16, "the rest": 17}, "states_at_the_fermi_level_per_eV_per_atom_of_its_element": {"Y 4d": 0.54, "Pt 5d": 0.17, "P 3p": 0.18}}, "ground_state": {"method": "r²SCAN", "program": "our DFT code", "energy_above_hull_meV_per_atom": 0, "magnetic_order": "none"}, "notes_on_the_results": {"notes": ["Part of Y 4d lies far down, among the s bands, which pull its lower mark down to −8.7 eV, so that isn't given as a value.", "Within 1.5 eV of the Fermi level the density of states, per eV and atom and averaged over about 0.1 eV, is highest (0.84) at −1.45 eV. It stays above half of that from −2.93 to −0.68 eV. Within 1.5 eV of the Fermi level it is lowest (0.26) at +0.45 eV."]}, "run_times": {"this_property": ["Our DFT code, r²SCAN single point with density of states (3 atoms, 900 k-points, 6,137-point k-mesh for the density of states): 11 s on 4 vCPUs (AMD EPYC)."]}}